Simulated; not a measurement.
{"formula": "ScRh3Si7", "space_group": "R-3c", "property": "dilute substitutional solute", "of": {"solute": "P"}, "method": {"name": "r²SCAN supercell, relaxed in a fixed cell and corrected for its strain", "program": "dft", "known_error": "In pure non-magnetic metals, plain r²SCAN missed 22 measured heats of solution by 0.13 eV on average and up to 0.5, 32 changes of volume by 0.6 Å³ and up to 3.8, with transition metals' the worst, and 18 bindings with a vacancy by 0.07 eV and up to 0.2, and all three heats at saturation were 0.3 to 0.7 eV too high; no compound was checked."}, "notes": ["One atom of P took the place of one of Si or Sc or Rh in a supercell of 88 atoms that repeats every 10.9 Å, and the atoms were relaxed in the fixed cell. Each of four unlike sites was calculated.", "An element's sites are numbered in the order in which the structure lists them."], "caution": "Some of these results are doubtful; see the notes after them.", "values": {"replaces": "Si", "site": ["Si", "36f", 0.0115, 0.2016, 0.1366], "heat_of_solution_from_its_element_eV": 0.7, "chemical_potential_of_the_replaced_atom_for_that_heat_from_its_element_eV": 0.0, "heat_of_solution_at_saturation_eV": 2.01, "change_of_volume_Å3_per_solute_atom": -0.3}, "structure": {"cell": {"a": 7.528, "c": 19.627}, "sites": [["Sc", "6b", 0, 0, 0], ["Rh", "18e", 0.3227, 0, 0.25], ["Si", "6a", 0, 0, 0.25], ["Si", "36f", 0.0115, 0.2016, 0.1366]], "relaxed_in": "r²SCAN", "starting_structure": "a measured one from the Crystallography Open Database"}, "ground_state": {"method": "r²SCAN", "program": "dft", "energy_above_hull_meV_per_atom": 2, "magnetic_order": "none"}, "notes_on_the_results": {"notes": ["Its heat of solution on Si2 is 0.70 eV, counted from black P (space group Cmce; measured enthalpies usually start from red P or else from white P, which lies higher). That is for the growth of the host that favours the solute most, with a chemical potential, counted from the element at 0 K, of 0.00 eV for Si, in equilibrium with elemental Si. The heat would be 0.85 eV on Si1, 2.01 eV on Sc and 3.21 eV on Rh, in the growth that favours each. At saturation the heat on Si2 is 2.01 eV, with chemical potentials, counted from the elements at 0 K, of −1.31 eV for P and 0.00 eV for Si, in equilibrium with elemental Si, solid Rh₃Si₄ from the Materials Project, solid ScRhSi₂ from the Materials Project and solid ScP from the Materials Project. The higher the heat at saturation, the less dissolves.", "With the P on Si2, relaxing moves the nearest atoms: 3 Rh by 0.02 Å inwards on average; 5 Si by 0.04 Å outwards on average. The P ends 0.11 Å off the site, and as nearest neighbours has 3 Rh at 2.38 to 2.47 Å and 5 Si at 2.50 to 2.80 Å. By the cell's stress and the host's bulk modulus, each atom of P would shrink the crystal by 0.3 Å³, or 2% of a mean atom's volume. This state has no moments, and no run started with one on the solute.", "On Si1 the P would change the volume by −0.7 Å³, and has 3 Rh at 2.39 Å and 6 Si at 2.70 Å. On Sc it would change the volume by +3.2 Å³, ends 0.97 Å off the site, and has 3 Si at 2.39 to 2.76 Å and 3 Rh at 2.48 to 2.59 Å. On Rh it would change the volume by +6.2 Å³, and has 7 Si at 2.22 to 2.85 Å and 2 Sc at 2.83 Å.", "No site between the atoms was calculated. Each cell was relaxed again after the P had been pushed 0.3 Å off its place, so that no symmetry could hold it. That lowered the cell's energy by 0.80 eV for the lone P on Sc, and the results above are for that form. A lower form may still have been missed. Zero-point motion and the entropy of vibrations are left out."]}, "run_times": {"this_property": ["Choice of a supercell: 2 s on 16 vCPUs (AMD EPYC).", "r²SCAN single point, 13 runs: from 11 s (22 atoms, 448 k-points) to 4.7 min (88 atoms, 112 k-points) on 16 vCPUs, summing to 25 min.", "r²SCAN relaxation in a fixed cell, 13 runs (88 atoms, 3×3×3 k-mesh): from 33 s to 4.2 min (both of those: 4 steps) on 16 vCPUs, summing to 24 min.", "Together these used 13 vCPU-hours.", "Its runs, timed or not, include those on the perfect crystal, but not any shared ones behind its elements' energies and its competing phases."]}}